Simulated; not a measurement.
{"formula": "Sr5Al2F16", "space_group": "Ccce", "property": "Bader charges", "method": {"name": "r²SCAN, with Bader's analysis of the density", "program": "our DFT code", "known_error": "In our tests on over 100 crystals, our DFT code's and VASP's mean charges of an element differed by 0.01 e in the median, and by about 0.3 e at most, in perchlorates, where our DFT code's match a calculation with all the electrons."}, "notes": ["A Bader charge is not an oxidation state: in a salt it's usually smaller, and in an alloy it also counts how the atoms share the space.", "Our own script averages the atoms' charges, and gives any maximum of the density on a bond between two like atoms of a non-metal or metalloid to those atoms.", "The remaining notes are on the crystal's structure and ground state.", "The gap of a halide in r²SCAN is typically 25 to 35% too narrow, by our tests."], "values": {"mean_charges_e": {"Sr": 1.74, "Al": 2.64, "F": -0.87}, "mean_basin_volumes_Å3": {"Sr": 16.4, "Al": 3.0, "F": 14.4}}, "structure": {"origin_choice": 2, "cell": {"a": 7.458, "b": 12.485, "c": 14.089}, "sites": [["Sr", "4a", 0, 0.25, 0.25], ["Sr", "8g", 0, 0.25, 0.5332], ["Sr", "8h", 0.25, 0, 0.1223], ["Al", "8h", 0.25, 0, 0.3711], ["F", "16i", 0.0494, 0.0838, 0.8715], ["F", "16i", 0.148, 0.081, 0.4623], ["F", "16i", 0.164, 0.0841, 0.2792], ["F", "16i", 0.1906, 0.1979, 0.1038]], "relaxed_in": "r²SCAN", "starting_structure": "a measured one from the Crystallography Open Database"}, "ground_state": {"method": "r²SCAN", "program": "our DFT code", "energy_above_hull_meV_per_atom": 0, "magnetic_order": "none"}, "notes_on_the_results": {"notes": ["The basins leave out 3% of the cell, where the density is under 0.001 electrons per bohr³."]}, "run_times": {"this_property": ["Our DFT code, r²SCAN single point with Bader charges (46 atoms, 75 k-points): 17 s on 16 vCPUs (AMD EPYC)."]}}